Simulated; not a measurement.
{"series": "Ions by the loss of X from Si(SH)X3, in the gas", "what_changes": "the ligand X", "about": "These values are gathered from the members' own records, and the series may have further members that aren't given here. A pair of members is compared in the methods that have both. The methods disagree on it if two put it in opposite orders, each by more than any stated margin, and it's otherwise too close to tell if one is within that margin. Signs are counted likewise. A percentage is null where the mean size is within the margin. Agreement between methods doesn't show that they're right.", "quantities": [{"quantity": "the threshold at 0 K of dissociative attachment, with the electron on what is lost, in eV", "methods_and_checks": ["A threshold is the least energy that an electron has to bring for the parts at rest, with no barrier or resonance calculated, and a negative one means that the step gives out energy. Single points in PySCF, in a triple-zeta basis with diffuse functions (quadruple zeta for CCSD(T)), on ωB97X-D3(BJ) structures, with a shared spin–orbit shift and, unless the value is vertical, zero-point energy. A member may never have been made. Each ion has the lowest form that any start reached. Other isomers weren't searched for, and may lie lower. Thresholds of attachment aren't checked against measurements."], "members": [{"member": "e⁻ + SiH3(SH) → SiH2(SH) + H⁻ (X = H)", "ωB97M-V": 3.07, "PBE0-D3(BJ)": 3.02, "r²SCAN-D4": 2.93, "B2GP-PLYP-D3(BJ)": 3.22, "CCSD(T)": 3.1}, {"member": "e⁻ + SiMe3(SH) → SiMe2(SH) + CH3⁻ (X = Me)", "ωB97M-V": 3.9, "PBE0-D3(BJ)": 3.79, "r²SCAN-D4": 3.67, "B2GP-PLYP-D3(BJ)": 3.82, "CCSD(T)": 3.82}, {"member": "e⁻ + SiF3(SH) → SiF2(SH) + F⁻ (X = F)", "ωB97M-V": 3.53, "PBE0-D3(BJ)": 3.36, "r²SCAN-D4": 3.4, "B2GP-PLYP-D3(BJ)": 3.44, "CCSD(T)": 3.59}, {"member": "e⁻ + SiCl3(SH) → SiCl2(SH) + Cl⁻ (X = Cl)", "ωB97M-V": 1.11, "PBE0-D3(BJ)": 0.99, "r²SCAN-D4": 0.92, "B2GP-PLYP-D3(BJ)": 1.04, "CCSD(T)": 1.11}], "agreement": {"margin": 0.05, "all methods": {"on_each_member's_sign": {"agree": 4, "disagree": 0}, "on_each_pair's_order": {"agree": 6, "disagree": 0}}, "PBE0-D3(BJ) against ωB97M-V": {"on_each_member's_sign": {"agree": 4, "disagree": 0}, "on_each_pair's_order": {"agree": 6, "disagree": 0}, "mean_difference": -0.112, "mean_absolute_difference_as_percent_of_the_mean_size": 3.9, "mean_absolute_difference_in_changes_between_members_as_percent_of_their_mean_size": 4.2}, "r²SCAN-D4 against ωB97M-V": {"on_each_member's_sign": {"agree": 4, "disagree": 0}, "on_each_pair's_order": {"agree": 6, "disagree": 0}, "mean_difference": -0.172, "mean_absolute_difference_as_percent_of_the_mean_size": 5.9, "mean_absolute_difference_in_changes_between_members_as_percent_of_their_mean_size": 4.0}, "B2GP-PLYP-D3(BJ) against ωB97M-V": {"on_each_member's_sign": {"agree": 4, "disagree": 0}, "on_each_pair's_order": {"agree": 6, "disagree": 0}, "mean_difference": -0.0225, "mean_absolute_difference_as_percent_of_the_mean_size": 3.4, "mean_absolute_difference_in_changes_between_members_as_percent_of_their_mean_size": 8.3}, "CCSD(T) against ωB97M-V": {"on_each_member's_sign": {"agree": 4, "disagree": 0}, "on_each_pair's_order": {"agree": 6, "disagree": 0}, "mean_difference": 0.0025, "mean_absolute_difference_as_percent_of_the_mean_size": 1.5, "mean_absolute_difference_in_changes_between_members_as_percent_of_their_mean_size": 5.1}}}, {"quantity": "the threshold at 0 K of dissociative ionisation, in eV", "methods_and_checks": ["A threshold is the least energy that an electron has to bring for the parts at rest, with no barrier or resonance calculated, and a negative one means that the step gives out energy. Single points in PySCF, in a triple-zeta basis with diffuse functions (quadruple zeta for CCSD(T)), on ωB97X-D3(BJ) structures, with a shared spin–orbit shift and, unless the value is vertical, zero-point energy. A member may never have been made. Each ion has the lowest form that any start reached. Other isomers weren't searched for, and may lie lower. The check that follows covers only the members that are marked as within it. On 16 measured thresholds of dissociative ionisation (of halomethanes, three hydrides and three carbonyls), ωB97M-V is off by a mean of 0.25 eV (2.1%), which passes the limit of 3% that was set beforehand, as do its trends."], "members": [{"member": "e⁻ + SiH3(SH) → SiH2(SH)⁺ + H + 2 e⁻ (X = H)", "ωB97M-V": 11.03, "PBE0-D3(BJ)": 11.01, "r²SCAN-D4": 11.06, "B2GP-PLYP-D3(BJ)": 10.97, "CCSD(T)": 11.11}, {"member": "e⁻ + SiMe3(SH) → SiMe2(SH)⁺ + CH3 + 2 e⁻ (X = Me)", "ωB97M-V": 10.1, "PBE0-D3(BJ)": 10.05, "r²SCAN-D4": 9.91, "B2GP-PLYP-D3(BJ)": 10.01, "CCSD(T)": 10.18}, {"member": "e⁻ + SiF3(SH) → SiF2(SH)⁺ + F + 2 e⁻ (X = F)", "ωB97M-V": 14.67, "PBE0-D3(BJ)": 14.59, "r²SCAN-D4": 14.71, "B2GP-PLYP-D3(BJ)": 14.67, "CCSD(T)": 14.8}, {"member": "e⁻ + SiCl3(SH) → SiCl2(SH)⁺ + Cl + 2 e⁻ (X = Cl)", "ωB97M-V": 11.98, "PBE0-D3(BJ)": 11.98, "r²SCAN-D4": 11.98, "B2GP-PLYP-D3(BJ)": 11.9, "CCSD(T)": 12.0}], "agreement": {"margin": 0.05, "all methods": {"on_each_member's_sign": {"agree": 4, "disagree": 0}, "on_each_pair's_order": {"agree": 6, "disagree": 0}}, "PBE0-D3(BJ) against ωB97M-V": {"on_each_member's_sign": {"agree": 4, "disagree": 0}, "on_each_pair's_order": {"agree": 6, "disagree": 0}, "mean_difference": -0.0375, "mean_absolute_difference_as_percent_of_the_mean_size": 0.3, "mean_absolute_difference_in_changes_between_members_as_percent_of_their_mean_size": 1.8}, "r²SCAN-D4 against ωB97M-V": {"on_each_member's_sign": {"agree": 4, "disagree": 0}, "on_each_pair's_order": {"agree": 6, "disagree": 0}, "mean_difference": -0.03, "mean_absolute_difference_as_percent_of_the_mean_size": 0.5, "mean_absolute_difference_in_changes_between_members_as_percent_of_their_mean_size": 4.9}, "B2GP-PLYP-D3(BJ) against ωB97M-V": {"on_each_member's_sign": {"agree": 4, "disagree": 0}, "on_each_pair's_order": {"agree": 6, "disagree": 0}, "mean_difference": -0.0575, "mean_absolute_difference_as_percent_of_the_mean_size": 0.5, "mean_absolute_difference_in_changes_between_members_as_percent_of_their_mean_size": 2.0}, "CCSD(T) against ωB97M-V": {"on_each_member's_sign": {"agree": 4, "disagree": 0}, "on_each_pair's_order": {"agree": 6, "disagree": 0}, "mean_difference": 0.0775, "mean_absolute_difference_as_percent_of_the_mean_size": 0.6, "mean_absolute_difference_in_changes_between_members_as_percent_of_their_mean_size": 2.3}}}, {"quantity": "the threshold at 0 K of dissociative attachment, with the electron on what remains, in eV", "methods_and_checks": ["A threshold is the least energy that an electron has to bring for the parts at rest, with no barrier or resonance calculated, and a negative one means that the step gives out energy. Single points in PySCF, in a triple-zeta basis with diffuse functions (quadruple zeta for CCSD(T)), on ωB97X-D3(BJ) structures, with a shared spin–orbit shift and, unless the value is vertical, zero-point energy. A member may never have been made. Each ion has the lowest form that any start reached. Other isomers weren't searched for, and may lie lower. Thresholds of attachment aren't checked against measurements."], "members": [{"member": "e⁻ + SiH3(SH) → SiH2(SH)⁻ + H (X = H)", "ωB97M-V": 2.05, "PBE0-D3(BJ)": 1.98, "r²SCAN-D4": 2.04, "B2GP-PLYP-D3(BJ)": 2.12, "CCSD(T)": 2.09}, {"member": "e⁻ + SiMe3(SH) → SiMe2(SH)⁻ + CH3 (X = Me)", "ωB97M-V": 2.47, "PBE0-D3(BJ)": 2.46, "r²SCAN-D4": 2.33, "B2GP-PLYP-D3(BJ)": 2.46, "CCSD(T)": 2.42}, {"member": "e⁻ + SiF3(SH) → SiF2(SH)⁻ + F (X = F)", "ωB97M-V": 4.43, "PBE0-D3(BJ)": 4.37, "r²SCAN-D4": 4.57, "B2GP-PLYP-D3(BJ)": 4.54, "CCSD(T)": 4.59}, {"member": "e⁻ + SiCl3(SH) → SiCl2(SH)⁻ + Cl (X = Cl)", "ωB97M-V": 1.92, "PBE0-D3(BJ)": 1.96, "r²SCAN-D4": 2.04, "B2GP-PLYP-D3(BJ)": 1.95, "CCSD(T)": 1.94}], "agreement": {"margin": 0.05, "all methods": {"on_each_member's_sign": {"agree": 4, "disagree": 0}, "on_each_pair's_order": {"agree": 5, "disagree": 0, "too_close_to_tell": 1}}, "PBE0-D3(BJ) against ωB97M-V": {"on_each_member's_sign": {"agree": 4, "disagree": 0}, "on_each_pair's_order": {"agree": 5, "disagree": 0, "too_close_to_tell": 1}, "mean_difference": -0.025, "mean_absolute_difference_as_percent_of_the_mean_size": 1.7, "mean_absolute_difference_in_changes_between_members_as_percent_of_their_mean_size": 4.8}, "r²SCAN-D4 against ωB97M-V": {"on_each_member's_sign": {"agree": 4, "disagree": 0}, "on_each_pair's_order": {"agree": 5, "disagree": 0, "too_close_to_tell": 1}, "mean_difference": 0.0275, "mean_absolute_difference_as_percent_of_the_mean_size": 3.8, "mean_absolute_difference_in_changes_between_members_as_percent_of_their_mean_size": 12.2}, "B2GP-PLYP-D3(BJ) against ωB97M-V": {"on_each_member's_sign": {"agree": 4, "disagree": 0}, "on_each_pair's_order": {"agree": 6, "disagree": 0}, "mean_difference": 0.05, "mean_absolute_difference_as_percent_of_the_mean_size": 2.0, "mean_absolute_difference_in_changes_between_members_as_percent_of_their_mean_size": 5.0}, "CCSD(T) against ωB97M-V": {"on_each_member's_sign": {"agree": 4, "disagree": 0}, "on_each_pair's_order": {"agree": 6, "disagree": 0}, "mean_difference": 0.0425, "mean_absolute_difference_as_percent_of_the_mean_size": 2.5, "mean_absolute_difference_in_changes_between_members_as_percent_of_their_mean_size": 8.2}}}]}